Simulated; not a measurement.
{"formula": "Mg2MnSbO6", "space_group": "P1", "property": "effective masses", "method": {"name": "r²SCAN+U without spin–orbit coupling or phonons, as the bare bands' conductivity masses, averaged over each edge's carriers at 300 K", "program": "The DFT code and BoltzTraP2 26.3.1"}, "notes": ["A carrier's mass is the harmonic mean over directions.", "The distance to the next band is the least at one k-point, among the states within 0.1 eV of the edge.", "The moments are held in their order, which a real crystal may have lost at 300 K. Another order, even of nearly the same energy, can halve or double a heavy mass.", "Values are capped at 50 mₑ. A heavier mass is only rough, and the interpolation's noise can make it far too light.", "These masses can depend strongly on the U, and with the same U two codes differed by a quarter in one of our tests. Real carriers in such a crystal may hop as small polarons, which are left out.", "The remaining notes are on the crystal's structure and ground state.", "In our tests on oxides, the gap in r²SCAN with a U missed measured ones by 0.5 eV on average, and was about as often too wide as too narrow.", "r²SCAN+U can choose the wrong magnetic order, or give one to a crystal that really has none."], "caution": "Some of these results are doubtful; see the notes after them.", "values": {"electron_mass_mₑ": 5.1, "electron_masses_by_direction_mₑ": {"along c": 1.8, "at 28° from b": 41, "at 4° from the normal to the bc plane": "over 50"}, "electron_density_of_states_mass_mₑ": 10, "effective_density_of_conduction_states_at_300_K_per_cm3": 8.1e+20, "distance_to_the_next_conduction_band_of_its_spin_eV": 1.82, "hole_mass_mₑ": 9.6, "hole_masses_by_direction_mₑ": {"at 9° from [01−1]": 3.9, "at 19° from the normal to the bc plane": 22, "at 9° from [111]": "over 50"}, "hole_density_of_states_mass_mₑ": 14, "effective_density_of_valence_states_at_300_K_per_cm3": 1.3e+21, "distance_to_the_next_valence_band_of_its_spin_eV": 0.94}, "structure": {"cell": {"a": 5.055, "b": 5.168, "c": 5.387, "alpha": 62.7, "beta": 89.8, "gamma": 61.85}, "sites": [["Mg", "1a", 0, 0, 0], ["Mg", "1a", 0.489, 0.0121, 0.4915], ["Mn", "1a", 0.2791, 0.4364, 0.8679], ["Sb", "1a", 0.7853, 0.427, 0.3775], ["O", "1a", 0.0717, 0.2542, 0.1622], ["O", "1a", 0.1757, 0.2538, 0.6681], ["O", "1a", 0.4016, 0.5271, 0.1578], ["O", "1a", 0.5609, 0.5343, 0.6638], ["O", "1a", 0.6958, 0.8909, 0.1874], ["O", "1a", 0.8801, 0.9565, 0.654]], "relaxed_in": "r²SCAN+U (U = 1.7 eV on Mn)", "starting_structure": "a calculated one from the Alexandria database"}, "ground_state": {"method": "r²SCAN+U", "program": "dft", "energy_above_hull_meV_per_atom": 30, "magnetic_order": "antiferromagnetic"}, "notes_on_the_results": {"notes": ["Electrons: 1.80 mₑ along c, 41.4 at 28° from b and 130 at 4° from the normal to the bc plane, with a harmonic mean of 5.11. Their density-of-states mass, with all bands and valleys, is 10.1 mₑ. At the edge's own wavevector, the next band of its spin lies 1.98 eV higher. Among the states within 0.1 eV of the edge, that vertical distance falls to about 1.82 eV.", "Holes: 3.91 mₑ at 9° from [01−1], 22.4 at 19° from the normal to the bc plane and 76 at 9° from [111], with a harmonic mean of 9.57. Their density-of-states mass, with all bands and valleys, is 13.6 mₑ. At the edge's own wavevector, the next band of its spin lies 1.07 eV lower. Among the states within 0.1 eV of the edge, that vertical distance falls to about 0.94 eV.", "The gap of these bands, 1.48 eV, is well under HSE06's, 2.93, but HSE06 can overstate the gaps of such compounds, so either may be the nearer.", "The magnetic cell is twice as large as the crystal's primitive cell. That folds the bands, so the next band can be the same one, brought from another wavevector.", "The remaining notes are on the crystal's structure and ground state.", "Learned potentials relaxed some other structures of this formula and put them higher, and DFT didn't calculate them, so one may still be lower."], "on_the_method": {"known_error": "We have no test on magnets or on bands as narrow as its electrons' and holes', whose masses depend strongly on the functional and the U, and whose real carriers often hop as small polarons."}}, "run_times": {"this_property": ["r²SCAN+U single point with band energies, 5 runs (20 atoms, 196 k-points, spin-polarised): from 29 s (bands at 1 k-point) to 89 s (bands at 320 k-points) on 16 vCPUs (AMD EPYC), summing to 5.5 min.", "BoltzTraP2, band interpolation and Boltzmann transport (20 atoms, 4 bands, 397 irreducible k-points): 5 s on 4 vCPUs (AMD EPYC).", "Together these used 88 vCPU-minutes."]}}